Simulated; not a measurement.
{"formula": "RbBaRhH6", "space_group": "F-43m", "property": "spin–orbit splittings at the band edges", "method": {"name": "r²SCAN with spin–orbit coupling", "program": "dft", "known_error": "In our tests on 11 semiconductors with no atom heavier than tellurium, r²SCAN's split-off energies were typically 5% under the measured ones (in Carrier and Wei, arXiv:cond-mat/0403409), while its gaps are usually too narrow, and its spin splittings have had only one test against measurement (Sakano et al., arXiv:1205.3005)."}, "notes": ["The bands, and so the gap, were made self-consistent with spin–orbit coupling, with no atom moved.", "The remaining notes are on the crystal's structure and ground state.", "The gap in r²SCAN is typically 20 to 30% too narrow, by our tests."], "values": {"r²SCAN_gap_without_the_coupling_eV": 3.16, "r²SCAN_gap_with_the_coupling_eV": 3.05, "valence_top_at": "Γ", "conduction_bottom_at": "X", "valence_split_off_energy_eV": 0.18, "valence_spin_splitting_meV": 0, "valence_spin_splitting_coefficient_α_eV_Å": "under 0.05", "conduction_spin_splitting_meV": 0, "conduction_spin_splitting_coefficient_α_eV_Å": "under 0.05"}, "structure": {"cell": {"a": 8.155}, "sites": [["Rb", "4a", 0, 0, 0], ["Ba", "4b", 0.5, 0.5, 0.5], ["Rh", "4c", 0.25, 0.25, 0.25], ["H", "24g", 0.0457, 0.25, 0.25]], "relaxed_in": "r²SCAN", "starting_structure": "a calculated one, made by putting other elements into a structure from the Materials Project or the Crystallography Open Database and relaxing it with the learned potential PET-OMat"}, "ground_state": {"method": "r²SCAN", "program": "dft", "energy_above_hull_meV_per_atom": 0, "magnetic_order": "none"}, "notes_on_the_results": {"notes": ["Without the coupling, the valence edge at Γ is a threefold level. With it, the edge there is twofold, counting spins, and a fourfold level lies 184 meV lower, which is the split-off energy. The coupling has the reverse of its sign in p orbitals, so papers often give this energy a minus sign.", "Without the coupling, the conduction edge isn't a threefold level that lies clear of the other bands, so it gets no split-off energy.", "Spins at the valence edge: the band's two branches lie within 1 meV of each other. Near Γ they have no splitting that is linear in k, or one with a coefficient under 0.05 eV Å.", "Spins at the conduction edge: the band's two branches lie within 1 meV of each other. Near X they have no splitting that is linear in k, or one with a coefficient under 0.05 eV Å. The fit gives about 0.030, which is too small to be resolved here."]}, "run_times": {"this_property": ["r²SCAN+SOC single point with band energies (9 atoms, 4×4×4 k-mesh, with a search for the band edges over many further k-points): 8 s on 16 vCPUs (AMD EPYC)."]}}